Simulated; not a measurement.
{"material": "Tl(0001) on Ta₂C(01−12) (anti-CdI₂ structure)", "family": "metal films on conducting carbides and nitrides", "design": {"metal": "Tl(0001)", "substrate": "Ta2C(01-12)"}, "interface": "Tl(0001) on Ta₂C(01−12) (anti-CdI₂ structure)", "metal_structure": "hcp", "model": "A clean film on a clean face, at 0 K. It is strained to a common cell with at least six of its atoms to a layer, and never to a smaller one or a multiple of that, even where the two lattices match, so it usually meets the face at many different sites. The work of adhesion is the work to part them, or twice the metal's surface energy if that is less. The contact angle follows from it by the Young–Dupré equation.", "method": "r²SCAN+rVV10 with PAW at 450 eV, in the DFT code. The learned potential PET-MAD searched for the face's reconstruction and the film's placing, and DFT relaxed the lowest that it found, with the ceramic's lower half held and the film's outer layers rigid. There is no dipole correction. Each material's crystal and surface energy, and an insulator's band edges, were calculated once beforehand, and aren't among this design's timed runs.", "check_against_measurements": {"summary": "The work of adhesion was compared with published wetting, mostly read at second hand (Samsonov 1980, Xiao 1996, Nicholas 1998, Frage 2002, and others). Nearly all is of liquid drops, whose works were divided by 0.78, the median ratio of the liquids' measured tensions to the calculated surface energies. Only six pairs on these crystals were scored, too few for a verdict. Changes between Ag, Cu, Co and Ni on TiN were 0.89 J/m² off, against 1.68 for predicting none. The one change of substrate was 2.7 J/m² off, against a single doubtful angle for Co on ZrN, so the least change is supported only for a change of metal. On TiN and TiC, Ag, Cu, Co and Sn came out 0.5 to 1.2 J/m² too high. Pairs that reacted in the laboratory or were disputed were left out, though some are allowed here, such as Co on TiC. The angle was not scored, and the height is unchecked. Those six are all on the rock salt structure. Two that were found later, Cu on Mo₂C and Ag on Ti₂SnC, were missed by 0.1 and 0.2 J/m². The second was calculated to wet fully, so its value is just twice silver's surface energy. The other structures are unchecked, as are films of Sb, Bi and compounds.", "properties": {"work of adhesion": {"bar": "missed, with an error in a change of 1.30 J/m² where at most 0.45 was allowed, on 4 independent changes where 8 were needed", "least_change_taken_as_resolved": "1.5 J/m²"}}}, "caution": "Some of these results are doubtful; see the notes after them.", "work_of_adhesion_J_per_m2": 0.94, "work_to_part_J_per_m2": 2.2, "work_to_part_before_sides_relax_J_per_m2": 2.63, "work_to_part_by_PET_MAD_J_per_m2": 1.72, "given_back_as_sides_relax_J_per_m2": {"film": 0.31, "ceramic": 0.12}, "contact_angle_degrees": 0, "metal_surface_energy_J_per_m2": 0.47, "ceramic_surface_energy_mean_of_both_faces_J_per_m2": 3.46, "first_layer_above_highest_ceramic_atom_angstrom": 1.93, "first_layer_to_nearest_ceramic_atom": {"Tl–Ta": {"least_angstrom": 2.98, "mean_angstrom": 3.11, "film_atoms": 11, "film_atoms_near_the_least": 11, "near_means_within_angstrom": 0.35}, "Tl–C": {"least_angstrom": 2.72, "mean_angstrom": 3.37, "film_atoms": 11, "film_atoms_near_the_least": 3, "near_means_within_angstrom": 0.35}}, "in_the_top_angstrom_of_a_cell_of_the_bare_face": "2 Ta and 1 C", "area_angstrom2": 113.2, "film_principal_strains": [0.0382, -0.06], "angle_as_laid_between_film_shortest_in_plane_bond_and_face_shortest_repeat_degrees": 11.1, "k_mesh": [3, 2, 1], "crystals": ["Ta₂C is indexed in P-3m1, with a = 3.103 Å, c = 4.933 Å, as DFT relaxed it. It started from the Crystallography Open Database's entry 8101059, which PET-MAD relaxed first."], "structure_relaxed_by_PET_MAD": {"cell_angstrom": [[-6.206, -7.295, 0.0], [9.308, -7.295, 0.0], [0.0, 0.0, 29.712]], "elements": ["Ta", "Ta", "Ta", "Ta", "Ta", "C", "C", "C", "C", "C", "Ta", "Ta", "Ta", "Ta", "Ta", "Ta", "Ta", "Ta", "Ta", "Ta", "C", "C", "C", "C", "C", "Ta", "Ta", "Ta", "Ta", "Ta", "Ta", "Ta", "Ta", "Ta", "Ta", "C", "C", "C", "C", "C", "Ta", "Ta", "Ta", "Ta", "Ta", "Ta", "Ta", "Ta", "Ta", "Ta", "C", "C", "C", "C", "C", "Ta", "Ta", "Ta", "Ta", "Ta", "Ta", "Ta", "Ta", "Ta", "Ta", "C", "C", "C", "C", "C", "Ta", "Ta", "Ta", "Ta", "Ta", "Tl", "Tl", "Tl", "Tl", "Tl", "Tl", "Tl", "Tl", "Tl", "Tl", "Tl", "Tl", "Tl", "Tl", "Tl", "Tl", "Tl", "Tl", "Tl", "Tl", "Tl", "Tl", "Tl", "Tl", "Tl", "Tl", "Tl", "Tl", "Tl", "Tl", "Tl", "Tl", "Tl", "Tl", "Tl", "Tl", "Tl", "Tl", "Tl", "Tl", "Tl", "Tl", "Tl", "Tl"], "positions_angstrom": [[-1.55, -1.872, 5.5], [1.553, -1.872, 5.5], [4.656, -9.167, 5.5], [-1.55, -9.167, 5.5], [1.553, -9.167, 5.5], [6.207, -10.661, 5.597], [0.001, -3.366, 5.597], [3.104, -10.661, 5.597], [3.104, -3.366, 5.597], [0.001, -10.661, 5.597], [-1.55, -4.801, 6.101], [1.553, -4.801, 6.101], [4.656, -12.096, 6.101], [4.656, -4.801, 6.101], [1.553, -12.096, 6.101], [-3.102, -7.133, 7.158], [0.001, -7.133, 7.158], [3.104, -14.427, 7.158], [3.104, -7.133, 7.158], [6.206, -7.133, 7.158], [7.758, -8.644, 7.527], [1.552, -1.349, 7.527], [4.655, -8.644, 7.527], [-1.551, -8.644, 7.527], [1.552, -8.644, 7.527], [6.206, -10.141, 7.847], [0.001, -2.846, 7.847], [3.104, -10.141, 7.847], [3.104, -2.846, 7.847], [0.001, -10.141, 7.847], [-1.551, -5.164, 8.99], [1.551, -5.164, 8.99], [4.654, -12.458, 8.99], [4.654, -5.164, 8.99], [1.551, -12.458, 8.99], [-3.103, -6.671, 9.308], [-0.0, -6.671, 9.308], [3.103, -13.966, 9.308], [3.103, -6.671, 9.308], [6.206, -6.671, 9.308], [7.758, -8.171, 9.652], [-4.655, -8.173, 9.654], [4.655, -8.171, 9.652], [-1.551, -8.172, 9.649], [1.551, -8.17, 9.648], [6.21, -10.483, 10.797], [0.005, -3.185, 10.803], [3.106, -10.486, 10.793], [3.097, -3.186, 10.807], [-0.008, -10.487, 10.794], [-1.546, -4.676, 11.148], [1.551, -4.677, 11.162], [4.659, -11.97, 11.155], [4.65, -4.68, 11.145], [1.552, -11.971, 11.148], [-3.101, -6.197, 11.45], [0.001, -6.195, 11.461], [3.106, -13.49, 11.454], [3.101, -6.195, 11.457], [6.204, -6.197, 11.456], [7.762, -8.513, 12.626], [1.551, -1.21, 12.668], [4.662, -8.518, 12.634], [-1.568, -8.524, 12.627], [1.554, -8.535, 12.599], [6.211, -9.954, 12.981], [0.005, -2.642, 12.988], [3.106, -9.96, 12.963], [3.095, -2.65, 13.006], [-0.009, -9.957, 12.968], [-1.535, -4.105, 13.216], [1.546, -4.105, 13.235], [4.666, -11.412, 13.224], [4.641, -4.116, 13.218], [1.553, -11.416, 13.211], [-0.086, -13.714, 14.508], [3.42, -9.565, 15.696], [0.594, -16.549, 15.707], [3.027, -13.738, 14.482], [6.287, -13.702, 14.484], [9.18, -11.398, 16.135], [4.758, -16.011, 15.922], [9.295, -13.958, 14.496], [3.025, -6.61, 14.51], [-2.611, -11.354, 16.157], [0.135, -9.681, 15.733], [-2.142, -13.941, 18.223], [2.647, -10.018, 18.776], [5.986, -9.161, 18.767], [1.309, -13.022, 17.32], [4.811, -12.422, 17.102], [7.72, -11.937, 18.786], [3.055, -15.503, 18.664], [6.693, -15.167, 18.497], [10.058, -14.443, 17.907], [4.97, -18.424, 18.781], [-0.709, -10.66, 18.819], [-0.058, -14.565, 21.453], [4.737, -10.586, 21.453], [1.916, -17.218, 21.453], [3.327, -13.902, 21.453], [6.712, -13.239, 21.453], [10.096, -12.576, 21.453], [5.301, -16.555, 21.453], [8.686, -15.892, 21.453], [2.762, -7.934, 21.453], [-2.033, -11.913, 21.453], [1.352, -11.25, 21.453], [-1.845, -13.902, 24.212], [2.95, -9.923, 24.212], [6.335, -9.26, 24.212], [1.54, -13.239, 24.212], [4.925, -12.576, 24.212], [8.31, -11.913, 24.212], [3.515, -15.892, 24.212], [6.9, -15.228, 24.212], [10.284, -14.565, 24.212], [5.489, -18.544, 24.212], [-0.434, -10.586, 24.212]]}, "structure_relaxed_by_DFT": {"cell_angstrom": [[-6.206, -7.295, 0.0], [9.308, -7.295, 0.0], [0.0, 0.0, 29.712]], "elements": ["Ta", "Ta", "Ta", "Ta", "Ta", "C", "C", "C", "C", "C", "Ta", "Ta", "Ta", "Ta", "Ta", "Ta", "Ta", "Ta", "Ta", "Ta", "C", "C", "C", "C", "C", "Ta", "Ta", "Ta", "Ta", "Ta", "Ta", "Ta", "Ta", "Ta", "Ta", "C", "C", "C", "C", "C", "Ta", "Ta", "Ta", "Ta", "Ta", "Ta", "Ta", "Ta", "Ta", "Ta", "C", "C", "C", "C", "C", "Ta", "Ta", "Ta", "Ta", "Ta", "Ta", "Ta", "Ta", "Ta", "Ta", "C", "C", "C", "C", "C", "Ta", "Ta", "Ta", "Ta", "Ta", "Tl", "Tl", "Tl", "Tl", "Tl", "Tl", "Tl", "Tl", "Tl", "Tl", "Tl", "Tl", "Tl", "Tl", "Tl", "Tl", "Tl", "Tl", "Tl", "Tl", "Tl", "Tl", "Tl", "Tl", "Tl", "Tl", "Tl", "Tl", "Tl", "Tl", "Tl", "Tl", "Tl", "Tl", "Tl", "Tl", "Tl", "Tl", "Tl", "Tl", "Tl", "Tl", "Tl", "Tl"], "positions_angstrom": [[-1.55, -1.872, 5.5], [1.553, -1.872, 5.5], [4.656, -9.167, 5.5], [-1.55, -9.167, 5.5], [1.553, -9.167, 5.5], [6.207, -10.661, 5.597], [0.001, -3.366, 5.597], [3.104, -10.661, 5.597], [3.104, -3.366, 5.597], [0.001, -10.661, 5.597], [-1.55, -4.801, 6.101], [1.553, -4.801, 6.101], [4.656, -12.096, 6.101], [4.656, -4.801, 6.101], [1.553, -12.096, 6.101], [-3.102, -7.133, 7.158], [0.001, -7.133, 7.158], [3.104, -14.427, 7.158], [3.104, -7.133, 7.158], [6.206, -7.133, 7.158], [7.758, -8.644, 7.527], [1.552, -1.349, 7.527], [4.655, -8.644, 7.527], [-1.551, -8.644, 7.527], [1.552, -8.644, 7.527], [6.206, -10.141, 7.847], [0.001, -2.846, 7.847], [3.104, -10.141, 7.847], [3.104, -2.846, 7.847], [0.001, -10.141, 7.847], [-1.551, -5.164, 8.99], [1.551, -5.164, 8.99], [4.654, -12.458, 8.99], [4.654, -5.164, 8.99], [1.551, -12.458, 8.99], [-3.103, -6.671, 9.308], [0.0, -6.671, 9.308], [3.103, -13.966, 9.308], [3.103, -6.671, 9.308], [6.206, -6.671, 9.308], [7.758, -8.177, 9.622], [-4.653, -8.178, 9.625], [4.655, -8.177, 9.622], [-1.551, -8.176, 9.621], [1.551, -8.177, 9.62], [6.219, -10.48, 10.773], [0.011, -3.174, 10.78], [3.111, -10.487, 10.763], [3.101, -3.18, 10.781], [-0.006, -10.484, 10.768], [-1.542, -4.668, 11.131], [1.554, -4.667, 11.137], [4.661, -11.963, 11.124], [4.65, -4.674, 11.125], [1.55, -11.966, 11.123], [-3.099, -6.199, 11.408], [0.005, -6.191, 11.419], [3.109, -13.496, 11.41], [3.099, -6.194, 11.414], [6.203, -6.201, 11.412], [7.766, -8.508, 12.606], [1.558, -1.205, 12.643], [4.663, -8.521, 12.593], [-1.567, -8.522, 12.604], [1.55, -8.536, 12.569], [6.217, -9.97, 12.944], [0.016, -2.654, 12.948], [3.102, -9.972, 12.926], [3.098, -2.671, 12.967], [-0.018, -9.974, 12.938], [-1.52, -4.109, 13.206], [1.552, -4.122, 13.221], [4.662, -11.418, 13.187], [4.637, -4.138, 13.203], [1.551, -11.42, 13.181], [-0.019, -13.743, 14.404], [3.448, -9.699, 15.616], [0.462, -16.663, 15.584], [3.062, -13.737, 14.381], [6.275, -13.693, 14.382], [9.191, -11.289, 15.998], [4.768, -15.946, 15.866], [9.308, -13.938, 14.38], [3.084, -6.637, 14.38], [-2.676, -11.308, 16.056], [0.197, -9.72, 15.639], [-2.049, -13.948, 18.162], [2.673, -9.936, 18.626], [6.037, -9.251, 18.63], [1.288, -13.119, 17.302], [4.737, -12.622, 17.169], [7.722, -12.03, 18.578], [3.042, -15.608, 18.534], [6.749, -15.306, 18.368], [10.142, -14.34, 17.699], [4.99, -18.471, 18.656], [-0.626, -10.669, 18.641], [-0.075, -14.588, 21.226], [4.72, -10.608, 21.226], [1.899, -17.24, 21.226], [3.31, -13.924, 21.226], [6.695, -13.261, 21.226], [10.08, -12.598, 21.226], [5.284, -16.577, 21.226], [8.669, -15.914, 21.226], [2.746, -7.956, 21.226], [-2.05, -11.935, 21.226], [1.335, -11.272, 21.226], [-1.862, -13.924, 23.984], [2.934, -9.945, 23.984], [6.318, -9.282, 23.984], [1.523, -13.261, 23.984], [4.908, -12.598, 23.984], [8.293, -11.935, 23.984], [3.498, -15.914, 23.984], [6.883, -15.251, 23.984], [10.268, -14.588, 23.984], [5.472, -18.566, 23.984], [-0.451, -10.608, 23.984]]}, "work_of_adhesion_is_capped": "The calculated work to part is larger than the metal's own work of cohesion, so the work of adhesion is the latter. The work to part is the interface's, and a margin of under about 0.1 J/m² doesn't settle which would break first.", "notes_on_the_results": {"warnings": ["The first layer's atoms have moved sideways against one another by 0.9 Å in rms, so that layer has turned or rearranged under the rest of the film, and the results are for that structure. In PET-MAD this placing takes 1.72 J/m² to part, against a median of 1.70 for all 16.", "In every placing that PET-MAD tried, some atom left its layer, so this interface is not abrupt."]}, "run_times": ["search of a film's placings with PET-MAD (119 atoms): 80 s on 16 vCPUs (Intel Xeon).", "r²SCAN+rVV10 relaxation of a slab, 6 runs (44 to 119 atoms): 46 to 490 s each on 16 vCPUs (AMD EPYC, Intel Xeon)."]}